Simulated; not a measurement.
{"formula": "SrGa2Te2Se2", "space_group": "Cccm", "property": "band gap", "method": {"name": "HSE06, without phonons or spin–orbit coupling, but for the values that name the coupling", "program": "dft", "known_error": "In our tests on 150 semiconductors to which it gave 1 to 4 eV, HSE06 missed the measured gap by 0.3 eV on average, and was up to about 1 eV too narrow in ionic ones."}, "notes": ["HSE06's band edges were sought on its k-mesh, at points where the ground state's bands lie at or near their edges, and where its own levels pointed to a narrower gap. So a place that symmetry doesn't fix is usually taken from those bands, and is only rough.", "The change that spin–orbit coupling makes to the gap is from HSE06 made self-consistent with it.", "In our tests on 16 gaps under 4 eV, HSE06 with the coupling was 0.2 eV narrower than measured on average, and it can be 1 eV narrower in an ionic crystal.", "Coordinates of k are in the reciprocal axes of the conventional cell."], "structure": {"cell": {"a": 6.536, "b": 11.247, "c": 11.407}, "sites": [["Sr", "4a", 0, 0, 0.25], ["Ga", "8l", 0.0121, 0.2629, 0], ["Te", "8k", 0.25, 0.25, 0.3258], ["Se", "8l", 0.228, 0.0843, 0]], "relaxed_in": "r²SCAN+rVV10", "starting_structure": "a calculated one, made by putting other elements into a structure from the Materials Project or the Crystallography Open Database and relaxing it with the learned potential PET-OMat"}, "values": {"band_gap_eV": 1.8, "gap_type": "indirect", "valence_top_at": "near k = (0, 0.5, 0)", "conduction_bottom_at": "zone-boundary point k = (0, 1, 0)", "least_direct_gap_eV": 1.89, "least_direct_gap_at": "zone-boundary point k = (0, 1, 0)", "band_gap_with_spin_orbit_eV": 1.72, "least_direct_gap_with_spin_orbit_eV": 1.85}, "ground_state": {"method": "r²SCAN+rVV10", "program": "dft", "energy_above_hull_meV_per_atom": 21, "band_gap_eV": 1.3, "band_gap_with_spin_orbit_eV": 1.24, "magnetic_order": "none"}, "notes_on_the_results": {"notes": ["At their nearest, the two edges' k-points lie 0.28 Å⁻¹ apart."]}, "run_times": {"this_property": ["HSE06 single point with band energies, 2 runs (14 atoms): 11 s (12 k-points, bands at 1 k-point) and 30 s (32 k-points, bands at 2 k-points) on 16 vCPUs (AMD EPYC).", "HSE06+SOC single point with band energies (14 atoms, 12 k-points, bands at 1 k-point): 80 s on 32 vCPUs (AMD EPYC).", "Together these used 54 vCPU-minutes."]}}